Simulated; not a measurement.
{"formula": "PrOBr", "space_group": "P4/nmm", "property": "Bader charges", "method": {"name": "r²SCAN, with Bader's analysis of the density", "program": "our DFT code", "known_error": "In our tests on ten compounds of lanthanides with 4f in the core, our DFT code's charge on the lanthanide was 0.03 to 0.08 e higher than VASP's, and no other element's differed by more."}, "notes": ["A Bader charge is not an oxidation state: in a salt it's usually smaller, and in an alloy it also counts how the atoms share the space.", "Our own script averages the atoms' charges, and gives any maximum of the density on a bond between two like atoms of a non-metal or metalloid to those atoms.", "The remaining notes are on the crystal's structure and ground state.", "Pr is calculated as trivalent, with its 4f electrons held in the core, so their moment and levels are left out. Its PAW file is pslibrary's, regenerated with an added f projector that was set by agreement with VASP.", "Pr's filled 4f level can really lie above the anions' bands, and narrow the gap greatly.", "The gap in r²SCAN is usually too narrow, unless a real 4f level lies inside it."], "caution": "The crystal's structure or ground state is in some doubt; see the notes after the results.", "structure": {"origin_choice": 2, "cell": {"a": 4.088, "c": 7.762}, "sites": [["Pr", "2c", 0.25, 0.25, 0.1546], ["O", "2a", 0.75, 0.25, 0], ["Br", "2c", 0.25, 0.25, 0.6455]], "relaxed_in": "r²SCAN", "starting_structure": "a measured one from the Crystallography Open Database"}, "values": {"mean_charges_e": {"Pr": 2.16, "O": -1.39, "Br": -0.77}, "mean_basin_volumes_Å3": {"Pr": 18.5, "O": 13.2, "Br": 33.2}}, "ground_state": {"method": "r²SCAN", "program": "our DFT code", "energy_above_hull_meV_per_atom": 0, "magnetic_order_without_4f_moments": "none"}, "notes_on_the_results": {"notes": ["The remaining notes are on the crystal's structure and ground state.", "Its volume ends 5% larger than in the measured structure from which it began, which is beyond the usual error."]}, "run_times": {"this_property": ["Our DFT code, r²SCAN single point with Bader charges (6 atoms, 294 k-points): 7 s on 4 vCPUs (AMD EPYC)."]}}